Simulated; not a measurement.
{"formula": "CuCd2InS4", "space_group": "I-42m", "property": "infrared spectrum", "method": {"name": "r²SCAN, from the harmonic vibrations at Γ and the Born charges", "program": "dft", "known_error": "In our tests of r²SCAN on 200 measured infrared and Raman lines of 41 crystals, half of the frequencies were within 1.6% and nine in ten within 7%, soft ones worst, but no intensity was compared with a measurement."}, "notes": ["By symmetry, the optical modes are 2A1 + 2B1, seen in Raman spectra alone; 4B2 + 6E, seen in both Raman and infrared spectra; and A2, seen in neither.", "The lines are at their harmonic, transverse frequencies. Stability away from Γ wasn't calculated. Intensities are areas, averaged over directions and for a mole of the formula as it's written. A relative one has the largest as 100, and is null where symmetry forbids the line. Brackets give the direction of the field that is absorbed. Only the main shares of the kinetic energy are given. A line with no motion named may still stretch bonds.", "The remaining notes are on the crystal's structure and ground state.", "r²SCAN puts Cu's and Ag's filled d levels too high, so such a compound's gap is typically 0.6 to 1.1 eV too narrow, and can close."], "structure": {"cell": {"a": 5.679, "c": 11.519}, "sites": [["Cu", "2a", 0, 0, 0], ["Cd", "4d", 0, 0.5, 0.25], ["In", "2b", 0, 0, 0.5], ["S", "8i", 0.2372, 0.2372, 0.1152]], "relaxed_in": "r²SCAN", "starting_structure": "a calculated one, made by putting other elements into a structure from the Materials Project or the Crystallography Open Database and relaxing it with the learned potential PET-OMat"}, "values": {"infrared_active_lines": 10, "strongest_line_cm-1": 238, "its_intensity_km_per_mol": 1097, "total_intensity_km_per_mol": 2115, "highest_polar_longitudinal_frequency_cm-1": 322, "lines": [{"frequency_cm-1": 62, "symmetry": "E (⊥ c)", "relative_intensity": 0, "raman_active": true, "kinetic_energy": "Cd 43%, Cu 29%, In 16%"}, {"frequency_cm-1": 68, "symmetry": "B1", "relative_intensity": null, "raman_active": true, "kinetic_energy": "Cd 90%"}, {"frequency_cm-1": 79, "symmetry": "E (⊥ c)", "relative_intensity": 0, "raman_active": true, "kinetic_energy": "Cd 58%, In 22%"}, {"frequency_cm-1": 80, "symmetry": "B2 (∥ c)", "relative_intensity": 0, "raman_active": true, "kinetic_energy": "Cu 55%, In 36%"}, {"frequency_cm-1": 135, "symmetry": "E (⊥ c)", "relative_intensity": 0, "raman_active": true, "kinetic_energy": "Cu 45%, Cd 34%, In 19%"}, {"frequency_cm-1": 149, "symmetry": "B2 (∥ c)", "relative_intensity": 0, "raman_active": true, "kinetic_energy": "Cd 40%, In 30%, Cu 27%"}, {"frequency_cm-1": 231, "symmetry": "B2 (∥ c)", "relative_intensity": 51, "raman_active": true, "kinetic_energy": "S 76%, Cd 17%", "motion": "stretches Cu–S"}, {"frequency_cm-1": 238, "symmetry": "E (⊥ c)", "relative_intensity": 100, "raman_active": true, "kinetic_energy": "S 77%"}, {"frequency_cm-1": 270, "symmetry": "E (⊥ c)", "relative_intensity": 4, "raman_active": true, "kinetic_energy": "S 88%", "motion": "stretches Cu–S"}, {"frequency_cm-1": 273, "symmetry": "A2", "relative_intensity": null, "raman_active": false, "kinetic_energy": "S 100%"}, {"frequency_cm-1": 276, "symmetry": "A1", "relative_intensity": null, "raman_active": true, "kinetic_energy": "S 100%", "motion": "stretches Cu–S"}, {"frequency_cm-1": 298, "symmetry": "E (⊥ c)", "relative_intensity": 20, "raman_active": true, "kinetic_energy": "S 85%"}, {"frequency_cm-1": 301, "symmetry": "B2 (∥ c)", "relative_intensity": 17, "raman_active": true, "kinetic_energy": "S 88%"}, {"frequency_cm-1": 304, "symmetry": "B1", "relative_intensity": null, "raman_active": true, "kinetic_energy": "S 90%"}, {"frequency_cm-1": 306, "symmetry": "A1", "relative_intensity": null, "raman_active": true, "kinetic_energy": "S 100%"}]}, "ground_state": {"method": "r²SCAN", "program": "dft", "energy_above_hull_meV_per_atom": 11, "magnetic_order": "none"}, "notes_on_the_results": {"notes": ["The Born charges, as means over directions and each element's atoms, are 0.93 for Cu, 2.21 for Cd, 2.85 for In and −2.05 for S."]}, "run_times": {"this_property": ["r²SCAN DFPT Γ-point phonons, permittivity and Born charges with their ground state (8 atoms, 200 k-points, 2,304-point k-mesh for the field's response in a reduced basis): 13 min on 16 vCPUs (AMD EPYC)."]}}